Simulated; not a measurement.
{"formula": "CaMg(AsO4)F", "space_group": "C2/c", "property": "Seebeck coefficient against doping and temperature", "of": {"carriers": "electrons"}, "method": {"name": "Boltzmann equation at a constant relaxation time, on HSE06's bands with spin–orbit coupling, as our own script fitted them to its levels and r²SCAN's", "program": "The DFT code and BoltzTraP2 26.3.1"}, "notes": ["BoltzTraP2 interpolated the bands from 152 k-points that symmetry leaves distinct, and misses further points near the edges by about 2 meV.", "Each mass is that of one parabolic band with as many electrons and the same conductivity or Seebeck coefficient.", "The values without an axis are for grains of all orientations side by side. In so low a symmetry the axes are the conductivity's principal ones, which are found anew at each doping and temperature.", "While one sign of carrier conducts, the coefficient depends on how the relaxation time changes with energy, and not on its length. The second set of values has scattering in proportion to the density of states, which in doped crystals missed measurements by more, nearly always falling short, and sometimes had the wrong sign.", "The highest power factor is sought among the dopings of 10¹⁷ to 10²¹ per cm³ that give the coefficient the carriers' own sign, and leave the Fermi level within 0.5 eV of the gap.", "Doping only moves the Fermi level in the static crystal's bands, which is crude at 10²¹ per cm³. Phonon drag and polarons are left out, and whether the crystal can be so doped or so heated isn't calculated.", "The remaining notes are on the crystal's structure and ground state.", "The gap in r²SCAN is typically 20 to 30% too narrow, by our tests."], "caution": "Some of these results are doubtful; see the notes after them.", "structure": {"cell": {"a": 6.698, "b": 8.944, "c": 7.066, "beta": 113.42}, "sites": [["Ca", "4e", 0, 0.3322, 0.25], ["Mg", "4a", 0, 0, 0], ["As", "4e", 0, 0.6787, 0.25], ["O", "8f", 0.1133, 0.2151, 0.6203], ["O", "8f", 0.179, 0.438, 0.9231], ["F", "4e", 0, 0.0818, 0.25]], "relaxed_in": "r²SCAN", "starting_structure": "a measured one from the Crystallography Open Database"}, "values": {"net_doping_per_cm3": [1e+18, 1e+19, 1e+20, 1e+21], "seebeck_coefficient_microvolt_per_K": {"300 K": [-397, -207, -66, null], "600 K": [-487, -292, -120, null], "900 K": [-541, -344, -162, null]}, "seebeck_coefficient_with_scattering_by_density_of_states_microvolt_per_K": {"300 K": [-348, -164, -41, null], "600 K": [-438, -244, -82, null], "900 K": [-490, -294, -117, null]}, "seebeck_coefficient_by_axis_microvolt_per_K": {"best conducting": {"300 K": [-397, -207, -66, null], "600 K": [-488, -292, -120, null], "900 K": [-541, -344, -162, null]}, "second": {"300 K": [-397, -207, -66, null], "600 K": [-488, -292, -120, null], "900 K": [-541, -344, -162, null]}, "third": {"300 K": [-397, -207, -65, null], "600 K": [-487, -292, -120, null], "900 K": [-541, -344, -161, null]}}, "conductivity_over_relaxation_time_1e18_per_ohm_m_s": {"300 K": [0.059, 0.58, 5.5, null], "600 K": [0.057, 0.56, 5.4, null], "900 K": [0.055, 0.55, 5.3, null]}, "conductivity_over_relaxation_time_by_axis_1e18_per_ohm_m_s": {"best conducting": {"300 K": [0.062, 0.62, 5.9, null], "600 K": [0.06, 0.6, 5.8, null], "900 K": [0.058, 0.58, 5.6, null]}, "second": {"300 K": [0.059, 0.59, 5.6, null], "600 K": [0.057, 0.57, 5.5, null], "900 K": [0.056, 0.55, 5.4, null]}, "third": {"300 K": [0.054, 0.54, 5.1, null], "600 K": [0.052, 0.52, 5.0, null], "900 K": [0.05, 0.5, 4.8, null]}}, "fermi_level_above_the_conduction_band_bottom_eV": {"300 K": [-0.05, 0.02, 0.16, null], "600 K": [-0.16, -0.04, 0.14, null], "900 K": [-0.29, -0.11, 0.12, null]}, "conductivity_mass_in_electron_masses": {"300 K": [0.48, 0.48, 0.51, null], "600 K": [0.5, 0.5, 0.52, null], "900 K": [0.51, 0.52, 0.53, null]}, "seebeck_mass_in_electron_masses": {"300 K": [0.47, 0.47, 0.48, null], "600 K": [0.48, 0.48, 0.48, null], "900 K": [0.48, 0.48, 0.49, null]}, "highest_power_factor_over_relaxation_time_1e10_W_per_m_K2_s": {"300 K": 2.8, "600 K": 7.8, "900 K": 14}, "doping_at_that_power_factor_per_cm3": {"300 K": 3e+19, "600 K": 8e+19, "900 K": 1e+20}, "seebeck_coefficient_at_that_power_factor_microvolt_per_K": {"300 K": -130, "600 K": -134, "900 K": -138}, "gap_of_these_bands_eV": 6.32}, "ground_state": {"method": "r²SCAN", "program": "dft", "energy_above_hull_meV_per_atom": 0, "magnetic_order": "none"}, "notes_on_the_results": {"notes": ["The bands are r²SCAN's, corrected by a fit to HSE06's own levels at 40 k-points. Near the edges the fit misses a point that is left out of it by about 2 meV, on average.", "The bands have a gap of 6.32 eV, against a gap of 5.11 eV in r²SCAN with spin–orbit coupling.", "Within 0.3 eV of their bottom, the conduction bands have minima at Γ (one valley).", "A null Seebeck coefficient at one doping is where the Fermi level would lie over 0.5 eV beyond the gap, which wasn't calculated."], "on_the_method": {"known_error": "In our only tests with gaps over 1 eV in r²SCAN, on three oxides and TiCoSb, whose gaps reach 2.2 eV, it fell short of all 14 measured coefficients, typically by a third."}}, "run_times": {"this_property": ["r²SCAN+SOC single point with band energies, 4 runs (16 atoms, 48 k-points): from 11 s (bands at 10 k-points) to 33 s (bands at 73 k-points) on 16 vCPUs (AMD EPYC), summing to 82 s.", "Gaussian-process model of a hybrid's correction to the bands, 3 runs: 1 to 2 s each on 4 vCPUs (Intel Xeon), summing to 5 s.", "HSE06+SOC single point with band energies, 2 runs (16 atoms, 3×3×3 k-mesh, light settings): 1.8 min (bands at 12 k-points) and 2.5 min (bands at 18 k-points) on 16 vCPUs (AMD EPYC).", "BoltzTraP2, band interpolation and Boltzmann transport (16 atoms, 11 bands, 152 irreducible k-points): 7 s on 4 vCPUs (Intel Xeon).", "BoltzTraP2, band interpolation and search for valleys (16 atoms, 11 bands, 152 irreducible k-points): 4 s on 4 vCPUs (Intel Xeon).", "Together these used 93 vCPU-minutes."]}}